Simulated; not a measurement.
{"formula": "Y2Ti2O7", "space_group": "Fd-3m", "property": "large polarons", "method": {"name": "r²SCAN, by Fröhlich's model and Feynman's solution of it, from the band masses, the Born charges and the vibrations at Γ", "program": "dft", "known_error": "In our tests on six simple semiconductors and halides, the electrons' coupling lay within 20% of the value that follows from measurements in five (listed by Devreese, arXiv:cond-mat/0004497) and was half of it in CuCl (whose measured phonon we took from memory), and holes, edges of d or f bands and compounds of Pb, Bi or Po weren't tested."}, "notes": ["Masses are in electron masses, at the polar phonons' energy from each band edge, and α is the Fröhlich coupling. The model leaves out short-range forces, which can trap a carrier whatever its α.", "The remaining notes are on the crystal's structure and ground state.", "A real form can lie above another if it is made at high pressure or temperature. DFT can also misrank two forms, as r²SCAN puts rutile above anatase, and hcp Co above bcc.", "In a wide-gap oxide of Ti, V, Nb, Ta, Mo or W, the gap in r²SCAN is typically 0 to 15% below the measured edge of absorption, by our tests."], "values": {"electron_frohlich_coupling": 2.49, "electron_polaron_binding_meV": 205, "electron_polaron_mass_m_e": 2.3, "hole_frohlich_coupling": null, "hole_polaron_binding_meV": null, "hole_polaron_mass_m_e": null, "mean_longitudinal_polar_phonon_meV": 80}, "structure": {"origin_choice": 2, "cell": {"a": 10.095}, "sites": [["Y", "16c", 0, 0, 0], ["Ti", "16d", 0.5, 0.5, 0.5], ["O", "8a", 0.125, 0.125, 0.125], ["O", "48f", 0.4204, 0.125, 0.125]], "relaxed_in": "r²SCAN", "starting_structure": "a measured one from the Crystallography Open Database"}, "ground_state": {"method": "r²SCAN", "program": "dft", "energy_above_hull_meV_per_atom": 9, "magnetic_order": "none"}, "notes_on_the_results": {"notes": ["ε∞ is 5.38 and ε₀ is 218, and 1/ε∞ − 1/ε₀, as a mean over directions, is 0.181. The longitudinal polar modes that screen most lie between 39 and 91 meV.", "Electrons, at Γ: the conductivity mass is 1.4, and α uses ⟨√m⟩² = 1.1, over 2 bands. Summed over the polar modes, α is 2.49, and with a mean phonon of 80 meV the length √(ħ/2mω) is 6.7 Å. The polaron is bound by 205 meV, and its mass is 2.3. The bands' mixing, which is left out, would make the polaron heavier.", "Holes, at X: the conductivity mass is 1.4, and α uses ⟨√m⟩² = 1.3, over 2 bands. Summed over the polar modes, α is 2.79, and with a mean phonon of 80 meV the length √(ħ/2mω) is 6.0 Å. The polaron is bound by 231 meV, and its mass is 2.5. The bands' mixing, which is left out, would make the polaron heavier. By direction and band, the masses run from about 0.68 to 2.8 or more, so one mass stands for them only roughly. The band is no ellipsoid, and by a rough estimate its warping could change the polaron's mass by over a fifth. None of these numbers for the holes counts as a value, since in r²SCAN another valley at Γ, or a flat stretch of the band, lies within 0.05 eV of their edge, and the model leaves that out.", "Each band within 0.12 eV of an edge is calculated out to 0.4 Å⁻¹ from it, and interpolated smoothly between the calculated directions. The conductivity mass is from the carriers' mean squared speed in those bands, by Boltzmann's weights. Their kT is set to two fifths of the phonons' energy, so that a parabolic band's current would be carried at that energy.", "For the coupling and the range of masses, a band is taken as a parabola in each direction, which understates α and the polaron's mass where it flattens further out. Where it doesn't reach the phonons' energy, the parabola is fitted where it comes nearest to that, and is rough. In the coupling, a split-off band counts by its Boltzmann factor at 300 K, or is left out if it's over 0.04 eV away and flat in some direction. A polaron's mass is the conductivity mass times the factor that Feynman's whole solution gives for the ellipsoid that best fits its band.", "The remaining notes are on the crystal's structure and ground state.", "The crystal lies 9 meV per atom above another structure of this formula, one built by analogy with a form of Nd₂Ti₂O₇, in space group P2_1."]}, "run_times": {"this_property": ["r²SCAN DFPT Γ-point phonons, permittivity and Born charges with their ground state (22 atoms, 4×4×4 k-mesh, 6×6×6 k-mesh for the field's response in a reduced basis): 8.6 min on 16 vCPUs (Intel Xeon).", "r²SCAN single point with band energies, 2 runs (22 atoms, 4×4×4 k-mesh): 7 s (bands at 49 k-points) and 11 s (bands at 56 k-points) on 16 vCPUs.", "r²SCAN single point with band energies, 2 runs (22 atoms, 4×4×4 k-mesh, bands at 2 k-points): 8 to 10 s each on 4 vCPUs.", "Together these used 2.4 vCPU-hours."]}}